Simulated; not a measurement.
{"formula": "LaAuAl", "space_group": "Imm2", "property": "optical response and colour of a metal", "method": {"name": "r²SCAN", "program": "dft", "known_error": "In our tests on 21 metals, its reflectance near 633 nm missed the measured one by 4 percentage points in the median, but by 19 to 28 in copper, TiN and AuAl₂, and in an earlier test by 38 in VN."}, "notes": ["The spectrum is that of independent particles, without local fields or spin–orbit coupling. The free electrons' damping isn't calculated, but taken as 0.1 eV. The transitions between bands are smeared by 0.1 eV, and their lifetimes, which would smooth peaks and dips, are left out.", "A reflectance is a flat surface's at normal incidence, and the colour is that of its mirror reflection in daylight. They and ε are means over polarisations. The film is free-standing and has that mean ε, and the sunlight is AM1.5G. The sphere is far smaller than the wavelength, and a value for a range is a mean over photon energy.", "r²SCAN puts the filled d bands of Au too high, so any transitions from them begin too low, in a true metal by some tenths of an eV. r²SCAN misplaces the f levels of La, so the transitions from or to them are unreliable.", "The lowest plasmon is taken as the first energy at which ε₁ rises through zero with an ε₂ under 2, or under 5 if that zero is sharp. The strongest peak of energy loss can lie far higher. Over 8 eV ε₁ often grazes zero, so the plasmon can be many eV wide, and another zero could have counted. Its energy hasn't been tested against measurement."], "values": {"unscreened_plasma_energy_of_free_electrons_eV": 2.98, "least_unscreened_plasma_energy_over_polarisations_eV": 2.67, "polarisation_of_plasmon_and_onset": "along a", "lowest_plasmon_eV": 12.27, "interband_onset_eV": null, "reflectance_percent": {"450 nm": 53, "550 nm": 51, "633 nm": 51, "650 nm": 52}, "permittivity_at_633_nm": {"ε1": 0.66, "ε2": 18}, "interband_ε2": {"0.5 eV": 55, "0.75 eV": 44, "1 eV": 30, "1.25 eV": 29, "1.5 eV": 22, "2 eV": 18, "3 eV": 9.5, "5 eV": 7.5}, "colour_CIELAB": {"L*": 77, "a*": -1, "b*": -1, "C*": 1}, "sunlight_absorbed_by_an_opaque_piece_percent": 44, "daylight_through_a_10_nm_film_percent": 25, "width_of_hyperbolic_range_eV": 0.0, "absorption_of_a_small_sphere_in_water_um2_per_um3": {"400 to 700 nm": 19, "700 to 1350 nm": 5.6}, "mean_interband_ε2_from_800_to_2500_nm": 35}, "structure": {"cell": {"a": 4.649, "b": 7.726, "c": 7.909}, "sites": [["La", "2a", 0, 0, 0], ["La", "2b", 0, 0.5, 0.0674], ["Au", "4d", 0, 0.2242, 0.369], ["Al", "4d", 0, 0.3122, 0.7022]], "relaxed_in": "r²SCAN", "starting_structure": "a calculated one from the Open Quantum Materials Database"}, "ground_state": {"method": "r²SCAN", "program": "dft", "energy_above_hull_meV_per_atom": 0, "magnetic_order": "none"}, "notes_on_the_results": {"notes": ["The free electrons' plasma energy is 2.98 eV (3.2 along a, 2.7 along b and 3.0 along c). The plasmon is given for light polarised along a, where the crystal conducts best. That polarisation's ε₁ first rises through zero at 1.18 eV, but with an ε₂ of 23 that is too damped to count as a plasmon. The lowest zero that is sharp, or has little loss, is the plasmon at 12.27 eV.", "Up to 8 eV, the mean ε₂ of the transitions between bands has local peaks of 54 at 0.5 eV and 9.7 at 4.2 eV. For light polarised along a, the ε₂ of the transitions between bands is already over 1 at 0.3 eV, the lowest energy that is looked at, so no onset is given. A clear window, in which it stays under 1 just above the plasmon, is looked for only where the plasmon lies under 5 eV.", "At 633 nm, by axis, ε is 0.51 + 17i along a, −1.8 + 13i along b and 3.3 + 22i along c. Depending on the polarisation, it reflects 51% along a, 50% along b and 53% along c, a contrast of 3 points.", "Between 0.5 and 5 eV, a small sphere of it in water absorbs with its most prominent peak at 3.39 eV, where its cross-section for each volume is 45 μm² per μm³ and ε is −1.6 + 6.2i for the polarisation that absorbs most. By 5 eV that cross-section has risen further, to 63. The sphere's plasmon needs ε₁ near −3.5 and a small ε₂.", "From 1.30 eV to 2.54 eV, ε₁ is negative for one polarisation and positive for another, and that is the widest of several such stretches. But to count as hyperbolic it has to be larger in size than ε₂ in both, and no such range is 0.05 eV wide. Within that stretch it comes nearest at 1.58 eV, where ε is 1.8 + 22i along a, −6.0 + 24i along b and 5.2 + 21i along c."]}, "run_times": {"this_property": ["r²SCAN single point with independent-particle optics (6 atoms, 500 k-points, 250-point k-mesh for the optics, 99 bands, k·p interpolation between the k-points): 74 s on 4 vCPUs (AMD EPYC)."]}}